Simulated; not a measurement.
{"material": "amorphous Sm₀.₆Al₀.₄O₁.₅ on 4H-SiC", "family": "amorphous insulators on GaN and silicon carbide", "design": {"channel": "4H-SiC", "host": "Sm", "guest": "Al", "share": 0.4, "nitrogen": 0}, "what": "band alignment of amorphous Sm₀.₆Al₀.₄O₁.₅ on 4H-SiC(0001)", "method": "The line-up is the mean of 10 stacks in r²SCAN, and the insulator's edges are the median of 6 vibrating cells in dielectric-dependent PBE0. All were quenched with the learned potential PET-MAD. The channel's edges are HSE06's, with spin–orbit coupling. The code is our DFT code, but for the channel's lattice and spin–orbit shift and the permittivity, which are VASP's. The interfaces are abrupt, with no interlayer. A stack has a gap if r²SCAN gives it over 0.3 eV at its one k-point. The others are averaged in, and the barriers are unsound if they are the majority. The optical permittivity is from r²SCAN in VASP.", "check_against_measurements": {"summary": "Barriers for holes were compared with 18 photoemission values from three groups, mostly of simple oxides on GaN. A change of insulator within one group's values was 0.63 eV off, against 1.03 eV for predicting no change, but among the metal oxides alone it was hardly better than predicting no change. Barriers for electrons failed the same check (1.6 eV off, no better than no change), and oxynitrides, the interface's own dipole and the other properties are unchecked.", "properties": {"barrier for holes": {"bar": "missed, with an error in a change of 0.63 eV, where 0.5 was allowed and predicting no change gives 1.03", "least_change_taken_as_resolved": "0.65 eV"}}, "failed": {"barrier for electrons": "an error in a change of 1.63 eV, against a bar of 0.50 and 1.60 for predicting no change"}}, "known_limit": "Against 12 measured cases on GaN and SiC, ten of this method's conduction edges were within about 0.8 eV, as often high as low. MgO's was about 3 eV too low, and that of an oxide of Al and Ti 1.5 eV too high. So a change in the barrier for electrons between insulators was no better than predicting none. Where our DFT code holds a lanthanide's 4f shell in the core, it uses pslibrary's PAW files with an added f projector. That projector was set by agreement with VASP, so a repeat in VASP isn't wholly independent.", "caveats": ["The learned potential treated Sm as Y. DFT has Sm with its 4f shell in the core, so the edges leave out any 4f levels.", "By our own rule, a cell is partly crystallised if its cations' strongest Bragg peak is over half a perfect crystal's. Glassy ones have 0.15 to 0.4 of it, and some lie between.", "The hybrid's gaps of these glasses can miss those of real films by about 2 eV either way. Silica's is 9.9 eV against a measured 8.9 (Afanas'ev and Stesmans, 2000), and MgO's barriers on GaN are 2.3 eV for holes and 0.1 for electrons, against a measured 1.2 and 2.8 (Supardan and colleagues, 2019)."], "percent_of_stacks_with_a_gap": 100.0, "channel_gap_ev": 3.137, "values": {"electron_barrier_ev": 0.551, "hole_barrier_ev": 2.334, "insulator_gap_ev": 6.022, "density_g_cm3": 5.728, "optical_permittivity": 3.467}, "standard_errors_of_sampling": {"electron_barrier_ev": 0.1, "hole_barrier_ev": 0.107, "insulator_gap_ev": 0.078, "density_g_cm3": 0.08, "optical_permittivity": 0.04}, "partly_crystallised_but_counted_with_the_rest": {"stacks": "0 of 10", "cells_of_the_glass": "0 of 6"}, "definitions": "The barrier for holes is the channel's valence edge less the insulator's, and that for electrons is the insulator's conduction edge less the channel's. By our own rule, the glass's valence edge passes over one filled level for every 20 anions, which in oxides usually puts it 0.2 to 0.7 eV under the highest, and with nitrogen can put it further. Its conduction edge passes over up to as many empty levels that are spread over fewer than ten atoms.", "run_times": ["r²SCAN and HSE06 on the channel's crystal in our DFT code (8 atoms): 8 s on 16 vCPUs (Intel Xeon).", "melt, quench and vibrations of the glass with PET-MAD, 6 runs (105 atoms): 971 to 1,984 s each on 4 vCPUs (AMD EPYC, Intel Xeon).", "r²SCAN relaxation of the glass in our DFT code, 6 runs (105 atoms): 151 to 386 s each on 16 vCPUs (Intel Xeon).", "levels of the glass in our DFT code, once with HSE06 and twice with dielectric-dependent PBE0, 6 runs (105 atoms): 282 to 460 s each on 16 vCPUs (Intel Xeon).", "melt and quench of the insulator on the channel with PET-MAD, 10 runs (280 atoms): 544 to 1,414 s each on 16 vCPUs (AMD EPYC, Intel Xeon).", "r²SCAN relaxation of the stack in our DFT code, 10 runs (376 atoms): 192 to 633 s each on 16 vCPUs (Intel Xeon)."]}